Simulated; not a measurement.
{"formula": "AgBiNiTe3", "space_group": "Pnma", "property": "relaxed structure and formation energy", "method": {"name": "r²SCAN+rVV10", "program": "dft"}, "notes": ["The hull is built from a list of measured and predicted phases of these elements, in the same method. Most of those were relaxed by a learned potential and then loosely by DFT, which in a few left the potential's cell as it was.", "In our tests the cohesive energies of 22 transition metals missed by 0.4 eV per atom on average, and a compound carries its elements' errors in proportion.", "Without spin–orbit coupling, which lowers free atoms of Tl, Pb, Bi and Po, the cohesive energy is too high.", "The states at the Fermi level are averaged over about 0.1 eV.", "A label such as Te1 counts that element's sites, in the structure's order.", "Our list of phases has no other structure of this formula, so none was compared.", "r²SCAN+rVV10 puts Cu's and Ag's filled d levels too high, so such a compound's gap is typically 0.6 to 1.1 eV too narrow, and can close."], "structure": {"cell": {"a": 14.305, "b": 8.217, "c": 5.283}, "sites": [["Ag", "4c", 0.2355, 0.25, 0.4906], ["Bi", "4c", 0.4236, 0.25, 0.1673], ["Ni", "4a", 0, 0, 0], ["Te", "4c", 0.0606, 0.25, 0.77], ["Te", "8d", 0.15, 0.5157, 0.2427]], "relaxed_in": "r²SCAN+rVV10", "before_relaxation": {"source": "a calculated one from the Open Quantum Materials Database", "space_group": "P2_12_12_1", "cell": {"a": 5.365, "b": 8.728, "c": 14.631}, "sites": [["Ag", "4a", 0.0392, 0.1004, 0.4535], ["Bi", "4a", 0.1128, 0.1359, 0.1528], ["Ni", "4a", 0.0256, 0.6472, 0.7423], ["Te", "4a", 0.2005, 0.1602, 0.9098], ["Te", "4a", 0.2086, 0.387, 0.7013], ["Te", "4a", 0.249, 0.6279, 0.8915]]}}, "values": {"formation_energy_eV_per_atom": -0.126, "energy_above_hull_meV_per_atom": 84, "cohesive_energy_eV_per_atom": 3.15, "band_gap_eV": 0.0, "states_at_fermi_level_per_eV_per_atom": 0.22, "unenhanced_sommerfeld_coefficient_mJ_per_K2_per_mol_of_atoms": 0.52, "density_g_per_cm3": 8.11, "volume_Å3_per_atom": 25.87, "magnetic_order": "none", "formation_energy_with_spin_orbit_eV_per_atom": -0.1, "band_gap_with_spin_orbit_eV": 0.0, "states_at_fermi_level_with_spin_orbit_per_eV_per_atom": 0.3, "dimensions_of_bonding": 3, "is_polar": false, "nearest_neighbours_Å": {"Ni–Te": 2.5, "Ag–Te": 2.82, "Bi–Ni": 2.92}, "neighbours": {"Ag": "5 Te (2 at 2.82, 2 at 2.86 and 1 at 2.90 Å) and 1 Bi at 3.19 Å", "Bi": "2 Ni at 2.92 Å, 3 Te (1 at 3.03 and 2 at 3.14 Å) and 1 Ag at 3.19 Å [1 more Te at 3.56 Å]", "Ni": "4 Te (2 at 2.50 and 2 at 2.54 Å) and 2 Bi at 2.92 Å", "Te1": "2 Ni at 2.54 Å (108° apart), 1 Ag at 2.90 Å and 1 Bi at 3.03 Å", "Te2": "1 Ni at 2.50 Å, 2 Ag at 2.82 and 2.86 Å and 1 Bi at 3.14 Å"}, "lowest_mixture_of_other_formulas": [{"formula": "Bi2Te3", "space_group": "R-3m", "share_of_atoms": 0.417, "formation_energy_eV_per_atom": -0.268, "structure_is_from": "the Materials Project"}, {"formula": "Ni3Te4", "space_group": "Fd-3m", "share_of_atoms": 0.292, "formation_energy_eV_per_atom": -0.23, "structure_is_by_analogy": true}, {"formula": "Ag", "share_of_atoms": 0.167}, {"formula": "NiTe2", "space_group": "P-3m1", "share_of_atoms": 0.125, "formation_energy_eV_per_atom": -0.245, "structure_is_from": "the Materials Project"}], "energy_above_that_mixture_meV_per_atom": 84}, "notes_on_the_results": {"notes": ["DFT reaches this structure both by itself and after a learned potential has taken the relaxation's first steps. No distortion of lower symmetry was looked for, except any that an order of spins or orbitals brings, so the crystal may be unstable against one.", "The values with spin–orbit coupling rest on a further run, with no atom moved. All the others leave it out. In our tests on four compounds of Pb, formation energies lay 0.12 eV per atom below measured enthalpies on average without the coupling, and 0.03 below with it. The coupling's change in the states at the Fermi level is only rough, above all near a band's edge, since its tetrahedra aren't corrected for the bands' curvature. The states vary steeply with energy near the Fermi level, so their average can be far from the density at that level itself.", "The crystal's relaxation began in space group P2_12_12_1 with 24 atoms in the primitive cell, and ended within 0.03 Å of the higher symmetry of space group Pnma.", "Through its 5 Te, Ag shares an edge with 1 Bi, and corners with 4 Ag (Ag–Te–Ag 119°), 3 Bi and 6 Ni. Through its 3 Te, Bi shares edges with 1 Ag and 2 Ni, and corners with 3 Ag. Through its 4 Te, Ni shares edges with 2 Bi, and corners with 6 Ag and 2 Ni (Ni–Te–Ni 108°).", "The formation energy is relative to fcc Ag, rhombohedral Bi, ferromagnetic fcc Ni and trigonal Te.", "No lower state came from starting with parallel or opposed spins.", "It has no gap, as the valence and conduction bands overlap, by at least 0.30 eV.", "With spin–orbit coupling it has no gap, as the valence and conduction bands overlap by at least 0.14 eV. Without it there is none, as they overlap by at least 0.30 eV. The two overlaps come from different k-points, so a change in them needn't all be the coupling's."], "on_the_method": {"known_error": "On compounds with a large volume per atom in our tests, it missed measured formation enthalpies by 0.06 eV per atom and volumes by 1.7% on average. Its competing phases and elements may have used any of our builds. Put on one zero, their energies agreed within 0.13 meV per atom in nine of ten, but about one magnetic run in fifty ended in another state."}}, "run_times": {"relaxation_and_ground_state": ["The learned potential PET-OMat, first guess at the structure, which DFT may not use (24 atoms): 9 s on 4 vCPUs (Intel Xeon).", "r²SCAN+rVV10 single point, 12 runs: from 25 s (24 atoms, 16 k-points, spin-polarised) to 3.5 min (48 atoms, 32 k-points, spin-polarised, light settings) on 16 vCPUs (Intel Xeon), summing to 16 min.", "r²SCAN+rVV10 relaxation, 6 runs (24 atoms): from 23 s (30 k-points, 2 steps) to 96 s (72 k-points, 6 steps) on 16 vCPUs (Intel Xeon), summing to 6.7 min.", "r²SCAN+rVV10 single point with band energies, 3 runs (24 atoms, 80 k-points): from 81 s (bands at 32 k-points) to 2.8 min (bands at 100 k-points) on 16 vCPUs (Intel Xeon), summing to 5.5 min.", "r²SCAN+rVV10 single point with density of states (24 atoms, 30 k-points, 240-point k-mesh for the density of states): 68 s on 16 vCPUs (Intel Xeon).", "r²SCAN+rVV10+SOC single point with density of states (24 atoms, 30 k-points, 240-point k-mesh for the density of states): 38 min on 16 vCPUs (Intel Xeon).", "r²SCAN+rVV10+SOC single point with band energies (24 atoms, 30 k-points, bands at 16 k-points): 2.8 min on 16 vCPUs (Intel Xeon).", "Together these used 19 vCPU-hours."]}}